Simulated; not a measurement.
{"formula": "Ni6GaGe", "space_group": "P4/mmm", "property": "magnetocrystalline anisotropy and orbital moments", "method": {"name": "r²SCAN with spin–orbit coupling, in the projected form, by second variation, summed by tetrahedra, without the spins' canting", "program": "dft", "known_error": "On 20 ferromagnetic metals in our tests, given their measured structures and orders, it had the measured easy direction for 16 and the anisotropy constant within a factor of two for 10, but another order can reverse its sign. r²SCAN has no unique form for spins that can tilt. On 60 random magnets with small cells, in the DFT code but with smearing, older PAW data and coarser k-meshes, the spin–orbit part in its multicollinear form, which we trust less, differed from the projected form's by a median of 21%, and had the other sign for 6."}, "notes": ["The anisotropy is for 0 K, and includes the dipolar energy. We haven't tested the orbital moments against measurements.", "An element's sites are numbered as they come in the structure."], "caution": "Some of these results are doubtful; see the notes after them.", "values": {"anisotropy_constant_MJ_per_m3": 0.0093, "anisotropy_energy_meV_per_magnetic_atom": 0.0009, "easy_axis": "c", "direction_is_clear_of_the_k_point_error": false, "spin_magnetisation_T": 0.17, "orbital_moments_μB": {"spins along c": {"Ni1": 0.011, "Ni2": 0.019}, "spins along a": {"Ni1": 0.02, "Ni2": 0.015}}}, "structure": {"cell": {"a": 5, "c": 3.536}, "sites": [["Ni", "2e", 0, 0.5, 0.5], ["Ni", "4j", 0.2505, 0.2505, 0], ["Ga", "1b", 0, 0, 0.5], ["Ge", "1d", 0.5, 0.5, 0.5]], "relaxed_in": "r²SCAN", "starting_structure": "a calculated one from the Alexandria database"}, "ground_state": {"method": "r²SCAN", "program": "dft", "energy_above_hull_meV_per_atom": 0, "magnetic_order": "ferromagnetic"}, "notes_on_the_results": {"notes": ["Spin–orbit coupling is added to the collinear state by second variation. In r²SCAN the spin moments within atomic spheres are Ni1 0.26, Ni2 0.26 μB.", "The easy axis comes out as c. Spins at right angles to it, along a, cost 0.0009 meV per magnetic atom more, so K = 0.009 MJ/m³, to within about 0.041 from the k-points and how they are summed. K is too near its error, so which direction is easier isn't settled.", "In meV per magnetic atom, the energy along a less that along c is made of +0.0003 from spin–orbit coupling in second variation with smearing, +0.0006 from removing the smearing and +0.0000 from the dipolar fields between the atoms (without a sample's shape). Half the change in each element's spin–orbit energy is Ni +0.0002, Ga +0.0000, Ge −0.0002. That splits what two elements cause together equally between them, and would add up to the first part if second order were exact. Here the shares add up to +0.0000, which is far from it, so they are at best a rough guide to which element causes the anisotropy.", "Orbital moments are means over a site's atoms, projected on orthogonalised (Löwdin) atomic orbitals, in second variation, and positive where parallel to the atom's spin.", "The anisotropy field 2|K|/M would be 0.137 T and the hardness 0.64, but no field, magnetic hardness or energy product is given as a value, since K's sign isn't settled.", "The dipolar part is summed over the spin density of the run without spin–orbit coupling. It leaves out each atom's field on itself, taking an atom to be all the points that lie nearest to it.", "In its projected form, r²SCAN sees the spin density only along the direction that is being tested, so a tilt of the spins away from that direction has no exchange field. Symmetry lets the spins cant when they lie along some of these directions. The projected form leaves out the energy of that canting, which can exceed the whole anisotropy, and reverse its sign.", "By the DFT code's own check, second variation's spin–orbit part may be off even in sign, through terms of higher order in the coupling or too coarse a k-mesh.", "The finest k-mesh has 3,456 points. The directions' energies are summed on it by tetrahedra, which have no smearing but converge more slowly with the k-mesh. The density, the spin and orbital moments and the elements' shares have a Gaussian smearing of 0.1 eV. The PAW data and the cutoff, of 528 eV, are the defaults of the DFT code.", "The remaining notes are on the crystal's structure and ground state.", "DFT often gives a metal weak moments that the real one lacks, so this one's may not be real."]}, "run_times": {"this_property": ["r²SCAN single point (8 atoms, 432 k-points, spin-polarised): 18 s on 4 vCPUs (Intel Xeon).", "NumPy and SciPy, dipolar sum over the spin density: 4 s on 4 vCPUs (Intel Xeon).", "r²SCAN single point with force-theorem magnetic anisotropy, continued from the converged state (8 atoms, 432 k-points, 3,456-point k-mesh for the non-self-consistent bands, spin-polarised): 2.5 min on 4 vCPUs (Intel Xeon).", "Together these used 12 vCPU-minutes."]}}